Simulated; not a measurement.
{"formula": "Hg2V3Br8", "space_group": "C2/m", "property": "Bader charges", "method": {"name": "r²SCAN+U+rVV10 (U = 1 eV on V), with Bader's analysis of the density", "program": "our DFT code", "known_error": "In our tests on over 100 crystals, our DFT code's and VASP's mean charges of an element differed by 0.01 e in the median, and by about 0.3 e at most, in perchlorates, where our DFT code's match a calculation with all the electrons."}, "notes": ["Sites are numbered by element in the order of the structure's list, and are given only where an element's atoms differ by 0.05 e or more.", "A Bader charge is not an oxidation state: in a salt it's usually smaller, and in an alloy it also counts how the atoms share the space.", "Our own script averages the atoms' charges, and gives any maximum of the density on a bond between two like atoms of a non-metal or metalloid to those atoms.", "Electrons between the atoms, as in an electride, count as an atom's unless the density has a maximum there.", "The values leave out spin–orbit coupling.", "The remaining notes are on the crystal's structure and ground state.", "r²SCAN+U+rVV10 can choose the wrong magnetic order, or give one to a crystal that really has none."], "caution": "The crystal's structure or ground state is in some doubt; see the notes after the results.", "structure": {"cell": {"a": 17.705, "b": 7.414, "c": 6.453, "beta": 93.01}, "sites": [["Hg", "4i", 0.2528, 0, 0.992], ["V", "2a", 0, 0, 0], ["V", "4h", 0, 0.2582, 0.5], ["Br", "4i", 0.0847, 0, 0.3455], ["Br", "4i", 0.4128, 0, 0.6306], ["Br", "8j", 0.0796, 0.2411, 0.8445]], "relaxed_in": "r²SCAN+U+rVV10 (U = 1 eV on V)", "starting_structure": "a calculated one from the Alexandria database"}, "values": {"mean_charges_e": {"Hg": 0.05, "V": 1.52, "Br": -0.58}, "charges_of_unlike_sites_e": {"V1": 1.59, "V2": 1.49}, "mean_basin_volumes_Å3": {"Hg": 43.0, "V": 10.8, "Br": 33.1}}, "ground_state": {"method": "r²SCAN+U+rVV10", "program": "our DFT code", "energy_above_hull_meV_per_atom": 159, "magnetic_order": "ferromagnetic", "kind_of_order_is_decided_in_this_method": false}, "notes_on_the_results": {"notes": ["The basins leave out 9% of the cell, where the density is under 0.001 electrons per bohr³.", "The remaining notes are on the crystal's structure and ground state.", "The crystal's strongest bonds, judged by their lengths, formed layers before its relaxation, and now form a three-dimensional network.", "The magnetic order is undecided, since the lowest states are too close to rank with confidence.", "The crystal comes out as a metal with its U, which suits insulators: a U favours moments, and an order of charges or orbitals that would open a gap can be missed."]}, "run_times": {"this_property": ["Our DFT code, r²SCAN+U+rVV10 single point with Bader charges (13 atoms, 240 k-points, spin-polarised): 1.9 min on 16 vCPUs (Intel Xeon)."]}}